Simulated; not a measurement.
{"formula": "ZnSe2O5", "space_group": "Pbcn", "property": "point defect", "of": {"defect": "interstitial O"}, "method": {"name": "HSE06 supercell at one k-point, with the atoms held where r²SCAN left them after a search in PBEsol, and corrected for its size", "program": "VASP 6.6.1, with our DFT code for the band gap and the permittivities, and pydefect 0.10.1 for the correction", "known_error": "This sort of defect wasn't checked systematically, but donors' levels deeper than 0.1 eV were 0.3 eV from measured ones on average, and anion vacancies' 0.5 eV; it binds localised holes less deeply than our study in r²SCAN, by up to 2 eV in the widest gaps."}, "notes": ["Charges from 0 to −2 were calculated, in a supercell of 128 atoms whose images lie 12.5 Å apart. There, at one mean-value k-point, away from Γ, VASP relaxed nine defect structures with PBEsol, and then, with r²SCAN, the best at each charge that the defect held. A relaxation stops, often at its first step in the second functional, once it is predicted to gain under 4 meV more in the first or 8 meV in the second, and that gain is counted. One that runs out of steps may have up to 50 meV left. The size correction (after Kumagai and Oba) uses a static permittivity of 9.5 to 15.0 by axis.", "Only its likeliest places were calculated, so a lower one may have been missed. Only the nearest neighbours are listed, so longer bonds may be left out.", "The remaining notes are on the crystal's structure and ground state.", "The gap in r²SCAN is typically 20 to 30% too narrow, by our tests."], "caution": "Some of these results are doubtful; see the notes after them.", "values": {"host_band_gap_eV": 4.41, "stable_charges": [0, -2], "further_charges_may_be_stable": true, "transition_levels": [{"charges": "0/-2", "above_valence_band_eV": 2.19, "below_conduction_band_eV": 2.21}]}, "structure": {"cell": {"a": 6.801, "b": 10.436, "c": 6.055}, "sites": [["Zn", "4c", 0, 0.0597, 0.25], ["Se", "8d", 0.1319, 0.3453, 0.0296], ["O", "4c", 0, 0.4309, 0.25], ["O", "8d", 0.1579, 0.0668, 0.5448], ["O", "8d", 0.1951, 0.2097, 0.1569]], "relaxed_in": "r²SCAN", "starting_structure": "a calculated one from the Materials Project"}, "ground_state": {"method": "r²SCAN", "program": "our DFT code", "energy_above_hull_meV_per_atom": 0, "magnetic_order": "none"}, "notes_on_the_results": {"notes": ["VASP then ran HSE06 on four of the defect's structures and on the perfect cell, with the atoms held. Those are the states that were stable in r²SCAN or might become so, and the hybrid hasn't tested any other charge. The valence-band top is the perfect cell's highest level, moved by r²SCAN's step from its k-point to the true top, and the gap of 4.4 eV is HSE06's by our DFT code.", "As the Fermi level rises through the gap, the defect's charge goes from 0 to −2. (0/−2) lies 2.19 eV above the valence-band top and 2.21 eV below the conduction-band bottom. It takes more than one electron at once (negative U), and there the charge −1 lies 0.39 eV higher. No positive state was found to be stable in the gap.", "Counting from the valence-band top, the study from r²SCAN's energies, in the same gap, has (0/−1) at 2.05 eV; (−1/−2) at 2.07 eV. That study's energy at a charge of −1 isn't plain r²SCAN's, whose self-interaction tends to spread a carrier. The trapped hole's energy is taken from its orbital, as calculated in the same structure without that carrier.", "At a charge of −2, it has 1 Se at 1.61 Å, and 2 O atoms have moved 0.8 Å away from it. At a charge of 0, it has 1 O at 1.44 Å, and one O atom has moved 0.7 Å away from it.", "At a charge of 0, HSE06 leaves a force of 1.1 eV/Å, net of any in the perfect cell, on an atom, so that state might gain up to some tenths of an eV by relaxing. With self-interaction taken out, the study in r²SCAN traps a hole 2.07 eV from the valence-band top, at a charge of −1. Methods can differ by half an eV or more on such a carrier, even on one structure.", "No run was made at a positive charge, since the search stops where PBEsol shows no level of the defect's own for more holes, so such a state isn't ruled out.", "HSE06 often makes so wide a gap too narrow, by a few tenths of an eV or, in the widest, by over 2 eV, so levels may lie further from one edge or both than is given, and one just inside the true gap may be missed."]}, "run_times": {"this_property": ["Our DFT code, r²SCAN single point (32 atoms, 24 k-points): 18 s on 4 vCPUs (AMD EPYC).", "Our DFT code, HSE06 single point with band energies (32 atoms, 18 k-points, bands at 1 k-point): 2.3 min on 16 vCPUs (AMD EPYC).", "Our DFT code, r²SCAN single point with band energies (32 atoms, 75 k-points, bands at 4 k-points): 12 s on 16 vCPUs (AMD EPYC).", "Our DFT code, r²SCAN DFPT Γ-point phonons, permittivity and Born charges with their ground state (32 atoms, 24 k-points, further k-points of its own for the field's response): 1.7 min on 16 vCPUs (AMD EPYC).", "pydefect, finite-size charge corrections, 14 runs: 2 to 7 s each on 4 vCPUs (AMD EPYC), summing to 47 s.", "Its runs, timed or not, include those on the perfect crystal, and the semilocal search for the defect's structures."]}}